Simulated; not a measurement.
{"formula": "ScCo6As4", "space_group": "P-6m2", "property": "magnetic ground state among collinear orders", "method": {"name": "r²SCAN", "program": "dft", "known_error": "On metals of V to Ni other than oxides and halides in our tests, it told rightly whether a magnet has a net moment or is an antiferromagnet in 82 of 96, made strong magnets' net moments 14% too large on average, and gave moments to 13 of 22 that have no magnetic order. Its competing phases and elements may have used any of our builds. Put on one zero, their energies agreed within 0.13 meV per atom in nine of ten, but about one magnetic run in fifty ended in another state."}, "notes": ["The moments are spins alone, and a site's is that within a sphere whose radius is about 0.4 of its atom's shortest bond.", "A label such as Co1 counts that element's sites, in the structure's order.", "r²SCAN puts the magnetic metals Cr, Fe and Co too low in energy beside many of their compounds, so one that has been made can seem unstable, most of all where that element is among its competing phases.", "Plain r²SCAN's moments in the antiferromagnetic metals that we tested were about right where the measured ones are large, but 1 to 2 μB too high where those are about 2 μB or less. Plain r²SCAN also gives moments, small or large, to many metals that have no magnetic order."], "caution": "Some of these results are doubtful; see the notes after them.", "values": {"magnetic_order": "antiferromagnetic", "kind_of_order_is_decided_in_this_method": true, "net_moment_μB_per_formula_unit": 0.0, "site_moments_μB": {"Co1": [1.04, -1.04, 0.83, -0.83], "Co2": [0.87, -0.87, 0.69, -0.69]}, "list_of_orders": [{"order": "the ground state's order (spins opposed in 2/3 of the Co1–Co1 pairs at 2.66 Å, none of the Co2–Co2 pairs at 2.68 Å, none at 3.57 Å and 2/3 at 4.09 Å)", "energy_meV_per_magnetic_atom": -8.7}, {"order": "spins opposed in none of the Co2–Co2 pairs at 2.68 Å, all at 3.57 Å and none at 4.09 Å (1.0 μB on only half of the Co)", "energy_meV_per_magnetic_atom": -3.4}, {"order": "parallel spins", "energy_meV_per_magnetic_atom": 0}]}, "structure": {"cell": {"a": 6.761, "c": 3.585}, "sites": [["Sc", "1a", 0, 0, 0], ["Co", "3j", 0.5345, 0.4655, 0], ["Co", "3k", 0.2015, 0.7985, 0.5], ["As", "1c", "1/3", "2/3", 0], ["As", "3k", 0.8154, 0.1846, 0.5]], "relaxed_in": "r²SCAN", "starting_structure": "a calculated one, made by putting other elements into a structure from the Materials Project or the Crystallography Open Database and relaxing it with the learned potential PET-OMat"}, "ground_state": {"method": "r²SCAN", "program": "dft", "energy_above_hull_meV_per_atom": 58}, "notes_on_the_results": {"notes": ["By their coarse meshes of k-points, the list's energies can be several meV off.", "Spins are opposed in 2/3 of the Co1–Co1 pairs at 2.68 Å and in none of the Co1–Co2 pairs at 2.74 Å. The spins form (100) layers 1.6 to 2.1 Å apart, three up and three down.", "This is the lowest state found from 15 collinear starts. The list's distances and energies, per Co, are from rougher runs with fewer k-points, on the structure relaxed from parallel spins. With the two compared states relaxed and with the full k-points, this state lies 10.8 meV per Co below parallel spins. The list leaves out further states, from +5.4 up.", "By our own fit to the orders' energies, the couplings compete. So a non-collinear order, which this search leaves out, may be lower.", "In its magnetic order, a distortion shifts atoms by up to 0.02 Å, which is averaged out in the structure that is given."]}}